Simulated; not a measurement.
{"formula": "Ag2Zn2Sn", "space_group": "P4/mbm", "property": "orbital make-up of the electronic states", "method": {"name": "r²SCAN, with Löwdin's projections of the states", "program": "our DFT code", "known_error": "In our tests on 61 crystals, our DFT code and VASP agreed within 0.05 eV on a centre and 1 point on a share nine times in ten, but another choice of orbitals often changes a share by 10 to 60% of itself, and typically moves a centre by 0.1 eV, or by 0.3 for an early metal's d and 0.7 for a metal's p."}, "notes": ["Our DFT code projects the states on free atoms' orbitals, made orthogonal by Löwdin's method, and our own script averages over energy, so counts and shares are approximate.", "A shell's centre is the mean energy of the middle 80% of its filled states, over all its element's atoms, and its marks are the means around their 10% and 90% points. Its count includes its share of the bonds, so a formally empty shell has one too.", "In our tests against measurement (in arXiv:1505.05245 and arXiv:2007.11150), r²SCAN put the d states of Zn and Cd 1.6 to 3.2 eV too high.", "Energies are from the Fermi level, and states are counted down to −12 eV, or −17 for Zn 3d, Sn 5s and Sn 5p. A shell may have gaps between its marks, so its centre is a mean and needn't be a level. Weight in a distant band can pull a mark far out, and the centre too.", "Densities of states are of both spins, and are converged to about 5%, except beside narrow peaks and in dips. Those at the Fermi level are averaged over about 0.1 eV, so beside a steep edge they take in its tail.", "These states are calculated without spin–orbit coupling, which would split Sn 5p.", "The remaining notes are on the crystal's structure and ground state.", "r²SCAN puts grey tin, the reference for Sn, about 0.1 eV per atom too far below white tin, the metal (against the real difference in Mehl et al., arXiv:2010.07168). So a metal's formation energy can be about 0.1 eV too high for each Sn atom, as our fit to measured intermetallics also finds, with a wide scatter. That changes its energy above the hull only where elemental Sn is a competing phase."], "caution": "Some of these results are doubtful; see the notes after them.", "values": {"filled_shells": {"Ag 4d": {"electrons_per_atom": 9.8, "centre_eV": -5.29, "lower_mark_eV": -6.6, "upper_mark_eV": -4.3}, "Zn 3d": {"electrons_per_atom": 10.0, "centre_eV": -7.79, "lower_mark_eV": -8.1, "upper_mark_eV": -7.2}, "Sn 5s": {"electrons_per_atom": 1.7, "centre_eV": -7.01, "lower_mark_eV": -10.1, "upper_mark_eV": -1.7}, "Sn 5p": {"electrons_per_atom": 2.9, "centre_eV": -3.71, "lower_mark_eV": -7.7, "upper_mark_eV": -0.7}}, "states_at_the_fermi_level_per_eV_per_atom": 0.32, "mean_states_per_eV_per_atom_in_ranges_from_the_fermi_level": {"−1.5 to 0 eV": 0.3, "−0.3 to 0 eV": 0.34, "0 to 0.3 eV": 0.28, "0 to 1.5 eV": 0.31}, "shares_at_the_fermi_level_percent": {"Sn 5p": 26, "Sn 5s": 6, "Ag 4d": 6, "Zn 3d": 1, "the rest": 62}, "states_at_the_fermi_level_per_eV_per_atom_of_its_element": {"Ag 4d": 0.045, "Zn 3d": 0.005, "Sn 5s": 0.094, "Sn 5p": 0.41}}, "structure": {"cell": {"a": 7.904, "c": 2.911}, "sites": [["Ag", "4g", 0.1753, 0.6753, 0], ["Zn", "4h", 0.3807, 0.8807, 0.5], ["Sn", "2b", 0, 0, 0.5]], "relaxed_in": "r²SCAN", "starting_structure": "a calculated one from the Alexandria database"}, "ground_state": {"method": "r²SCAN", "program": "our DFT code", "energy_above_hull_meV_per_atom": 138, "magnetic_order": "none"}, "notes_on_the_results": {"notes": ["Within 1.5 eV of the Fermi level the density of states, per eV and atom and averaged over about 0.1 eV, is highest (0.40) at the upper end of that range. Within 1.5 eV of the Fermi level it is lowest (0.24) at −0.45 eV.", "The rest of the states lies in shells that aren't named, such as most elements' outer s, or in no orbital, as between the atoms. At the Fermi level it is so large that the named shells are a poor description. Most metals' empty p shells aren't projected on, so their neighbours' counts and shares take in part of that weight."]}, "run_times": {"this_property": ["Our DFT code, r²SCAN single point with density of states (10 atoms, 300 k-points, 1,782-point k-mesh for the density of states): 22 s on 16 vCPUs (Intel Xeon)."]}}